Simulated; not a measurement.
{"step": "Ge–H–Ge → Ge–Ge + H on a nearby anion, in a cell of charge +1", "site": "a vacancy of O", "place": "2.1 Å into the amorphous GeO₂ from interface 1, Ge(001) under GeO₂", "stack": "GeO₂ on Ge(001)", "series": ["the reactions of one O vacancy (at O141, a vacancy of O) in a stack of GeO₂ on Ge(001), by the reagent", "the step Ge–H–Ge → Ge–Ge + H on a nearby anion, in a cell of charge +1, at the O vacancy of amorphous GeO₂ in a stack of GeO₂ on Ge(001), by its depth at interface 1, Ge(001) under GeO₂"], "model": "The clean cell has 193 atoms and is 11.4 × 11.4 Å in the plane. It repeats 18 Å of Ge and 11 Å of amorphous GeO₂, with no vacuum. In the plane the Ge has r²SCAN's lattice constant (a = 5.677 Å). The film is one small, fully bonded network of about 3.6 g/cm³, which stands in for the glass. The channel's atoms with one, two and three bonds to O number 4, 4 and 0 at interface 1, and 1, 4 and 3 at interface 2. The cell is one of 48 networks that were annealed by switching bonds under a model of springs, with six H atoms on chosen sorts of site. The learned potential PET-MAD relaxed the lowest, and r²SCAN chose among eight for a low energy, a clean gap, a small field in the channel and a usual density. The cell was aged until 47 anneals and pushes with PET-MAD proposed nothing that r²SCAN put 0.01 eV lower. r²SCAN then relaxed its atoms and its period. A real interface has many local structures, and this is only one.", "method": "Plane-wave PAW DFT in our DFT code, with waves that fade out about a cutoff of 510 eV and end at 561, the one k-point (¼, ¼, ¼) and 0.01 eV of Gaussian smearing. A model of springs sketched routes for this step, with its possible partners and the sides from which they meet. A learned potential followed those, and proposed 4 routes. The meta-GGA r²SCAN took a single point at each one's top, and relaxed the ends of the lowest 3, with all atoms free in a fixed lattice. It ran a climbing-image nudged elastic band of five inner images on 2 of them, and the one with about the lowest top is given, with a preference for the named bonds and for low ends. The screened hybrid HSE06 then relaxed that route's ends and band again. The values in the double range-separated hybrid HISS are single points on HSE06's structures. A charge's periodic images are removed by this study's own solution of Komsa and Pasquarello's model for layered dielectrics. A band edge is the bulk's in the same functional, lined up by the potential in its layer. Every functional's start, top and end were solved with a search for lower electronic states. This is one step at one site of one model, and another mechanism can be lower. The energies have no vibrations, tunnelling or temperature.", "known_errors": "Against 10 measured activation energies of H₂'s reaction with dangling bonds and of the H's loss, with zero-point terms, HSE06 was 0.35 eV off on average (16% of their size). That missed our marks, but beat predicting no change between like cases. The others' mean misses were: HISS 0.36 eV (17%), r²SCAN 0.39 eV (18%). At the Si and Ge of a channel, its barriers counted from H₂ in the gas were on average 0.33 eV too low (21%), and its energies to free an H atom 0.48 eV too high (18%). Some of the measured barriers count from H₂ dissolved in the oxide, which could move that first error by 0.1 eV (6%) either way. Those are all in Si, SiGe, SiC or SiO₂, and no other material's, passivant's or step's energy was checked. In 162 cases drawn at random, a wider search from another seed found a top over 0.1 eV lower in r²SCAN for 11, by up to 1.05 eV (65% of its barrier). In 124 cases, VASP's r²SCAN barrier on the same structures differed by 0.01 eV on average (0.9%).", "notes": ["In r²SCAN another route's end, with the products placed otherwise, lies 0.18 eV under this one's, so the barrier from there is that much higher."], "conventions": "The reaction energy is the end's less the start's. Each is this route's own local minimum, with the reactants or the products side by side, and their lowest form can lie well under it. Atoms keep their numbers in the clean stack, but for added ones and the site's own H, which follow those, and z runs across the layers. Each near atom is given in one periodic image, so a bond may cross the cell's edge. An IAO charge is an atom's charge in our DFT code's intrinsic atomic orbitals. This thin cell's gap is wider than the bulk's, so it can hold a carrier on atoms that it would leave in a thick layer.", "bonds_in_HSE06": {"broken": ["Ge126–H194", "Ge131–H194"], "formed": ["Ge126–Ge131", "O147–H194"]}, "barrier_eV": {"HSE06": 1.35, "HISS": 1.58, "r²SCAN": 1.32}, "reverse_barrier_eV": {"HSE06": 2.49, "HISS": 2.65, "r²SCAN": 2.4}, "reaction_energy_eV": {"HSE06": -1.14, "HISS": -1.07, "r²SCAN": -1.09}, "agreement_of_the_functionals": {"spread_of_the_barrier": "0.26 eV, or 19% of HSE06's barrier", "all_give_the_reaction_energy_one_sign": true}, "paths": {"HSE06": {"distance_along_it_angstrom": [0.0, 0.73, 1.53, 2.23, 3.0, 3.83, 4.52], "uncorrected_energy_eV": [0.0, 0.03, 0.36, 1.35, -0.46, -1.06, -1.14], "lengths_angstrom": {"Ge126–Ge131": [3.08, 3.06, 2.97, 2.7, 2.48, 2.44, 2.44], "Ge126–H194": [1.67, 1.67, 1.77, 1.79, 2.19, 2.48, 2.51], "Ge131–H194": [1.72, 1.7, 1.61, 1.9, 2.57, 3.28, 3.6], "O147–H194": [2.55, 2.46, 2.07, 1.38, 0.97, 0.97, 0.98]}}, "r²SCAN": {"distance_along_it_angstrom": [0.0, 0.7, 1.45, 2.32, 3.03, 4.12, 4.8], "uncorrected_energy_eV": [0.0, 0.02, 0.23, 1.32, -0.3, -1.01, -1.1], "lengths_angstrom": {"Ge126–Ge131": [3.1, 3.08, 3.01, 2.71, 2.49, 2.44, 2.44], "Ge126–H194": [1.68, 1.68, 1.74, 1.81, 2.16, 2.5, 2.52], "Ge131–H194": [1.72, 1.71, 1.64, 1.89, 2.51, 3.29, 3.6], "O147–H194": [2.56, 2.49, 2.21, 1.4, 0.98, 0.97, 0.98]}}}, "hydrogen's_vibrations_in_r²SCAN": {"moving_atoms_with_all_others_held": ["H194"], "harmonic_modes_per_cm": {"start": [746, 1078, 1659], "top": ["1299i", 808, 1426], "end": [526, 1080, 3427]}, "zero_point_energy_to_add_eV": {"barrier": {"H": -0.077, "D": -0.055}, "reverse_barrier": {"H": -0.173, "D": -0.123}, "reaction_energy": {"H": 0.096, "D": 0.068}}}, "rates": {"about": "Estimates as (kT/h) exp(−barrier/kT), with any zero-point term above, and with no entropy or tunnelling. They are for atoms that already lie as at that end, so the supply of a reactant isn't in them. A barrier under 0.15 eV has none, nor has a path with no top between its ends, or an end that is held or that lies over a dip. The isotope ratio is from the harmonic partition functions of the modes above. An error of 0.1 eV is a factor of 18 at 125 °C, and of 6 at 400 °C.", "forward at 125 °C": {"log10_per_second": {"HSE06": -3.2, "HISS": -6.1, "r²SCAN": -2.8}, "spread_in_decades": 3.3, "rate_over_that_with_D_for_every_moving_H": 2.0}, "forward at 400 °C": {"log10_per_second": {"HSE06": 3.6, "HISS": 1.9, "r²SCAN": 3.8}, "spread_in_decades": 1.9, "rate_over_that_with_D_for_every_moving_H": 1.6}, "reverse at 125 °C": {"log10_per_second": {"HSE06": -16.4, "HISS": -18.4, "r²SCAN": -15.3}, "spread_in_decades": 3.1, "rate_over_that_with_D_for_every_moving_H": 4.8}, "reverse at 400 °C": {"log10_per_second": {"HSE06": -4.2, "HISS": -5.4, "r²SCAN": -3.5}, "spread_in_decades": 1.9, "rate_over_that_with_D_for_every_moving_H": 2.6}}, "electrons_in_HSE06": {"gap of Ge, eV": 0.67, "start": {"iao_charges": {"H194": -0.18, "Ge126": 1.53, "Ge131": 1.56, "O147": -0.81}}, "top": {"iao_charges": {"H194": 0.18, "Ge126": 1.44, "Ge131": 1.3, "O147": -0.78}, "localised orbitals over the valence edge of Ge": [{"eV": 0.74, "spin": "both", "filling": 0.0, "largest_shares": {"Ge92": 0.12, "Ge126": 0.1, "O145": 0.07, "Ge84": 0.05}}]}, "end": {"iao_charges": {"H194": 0.43, "Ge126": 1.16, "Ge131": 1.31, "O147": -0.72}}}, "ends_in_HSE06": {"start": [{"atom": "H194", "bonds_angstrom": {"Ge126": 1.669, "Ge131": 1.722}, "bond_angles_degrees": [130.7]}, {"atom": "Ge126", "bonds_angstrom": {"H194": 1.669, "O145": 1.721, "O147": 1.721, "O156": 1.744}, "bond_angles_degrees": [97.6, 102.3, 104.6, 111.6, 113.8, 123.1]}, {"atom": "Ge131", "bonds_angstrom": {"O188": 1.692, "O192": 1.702, "H194": 1.722, "O146": 1.728}, "bond_angles_degrees": [98.2, 99.6, 103.5, 111.3, 118.0, 120.8]}, {"atom": "O147", "bonds_angstrom": {"Ge126": 1.721, "Ge129": 1.787}, "bond_angles_degrees": [135.6]}], "end": [{"atom": "H194", "bonds_angstrom": {"O147": 0.975}}, {"atom": "Ge126", "bonds_angstrom": {"O145": 1.74, "O156": 1.769, "O147": 1.965, "Ge131": 2.435}, "bond_angles_degrees": [96.3, 97.7, 103.3, 110.0, 112.8, 130.9]}, {"atom": "Ge131", "bonds_angstrom": {"O188": 1.717, "O192": 1.735, "O146": 1.768, "Ge126": 2.435}, "bond_angles_degrees": [92.8, 107.4, 109.8, 113.5, 114.4, 118.6]}, {"atom": "O147", "bonds_angstrom": {"H194": 0.975, "Ge129": 1.895, "Ge126": 1.965}, "bond_angles_degrees": [112.6, 112.9, 133.8]}]}, "near_atoms_in_HSE06_angstrom": {"start": {"H194": [0.15, 0.4, -1.23], "O147": [0.43, -1.54, 0.4], "Ge126": [0.15, -1.26, -1.27], "Ge131": [-1.15, 1.53, -1.14], "O146": [-2.47, 0.56, -0.57], "O188": [-0.48, 2.66, -0.08], "O156": [-1.46, -1.69, -1.8], "O172": [2.71, 0.98, 0.81], "Ge129": [-0.34, -2.52, 1.68], "O145": [1.32, -1.6, -2.49], "O192": [-1.11, 2.08, -2.75], "O166": [-1.71, -1.74, 2.45], "Ge122": [-2.99, -0.87, -1.47], "Ge114": [-0.81, 3.2, 1.58], "O152": [-2.0, 2.11, 2.16], "O137": [-1.06, -3.81, 0.82], "O134": [3.02, 1.69, -1.82], "Ge118": [3.18, 2.3, -0.21], "O175": [2.47, -0.64, 3.02], "O190": [0.96, -2.98, 2.74], "Ge124": [3.64, 0.23, 2.08], "H99": [-0.14, -3.53, -2.96], "Ge92": [2.21, -0.8, -3.93], "Ge89": [-1.22, 1.48, -4.46], "Ge109": [2.43, -2.33, 3.45], "O150": [-3.71, -0.38, -2.96]}, "top, those over 0.1 Å from the start": {"H194": [0.0, 0.0, 0.0], "O147": [0.29, -1.28, 0.44], "Ge126": [0.04, -1.17, -1.36], "Ge131": [-0.98, 1.3, -0.98], "O146": [-2.58, 0.64, -0.63], "O188": [-0.58, 2.7, -0.07], "O145": [1.27, -1.47, -2.5], "O192": [-0.74, 1.73, -2.64], "O166": [-1.81, -1.84, 2.35], "Ge122": [-3.08, -0.81, -1.47], "O152": [-2.09, 2.26, 2.19], "O137": [-0.68, -3.74, 0.52], "Ge89": [-1.16, 1.43, -4.36]}, "end, those over 0.1 Å from the start": {"H194": [1.07, -0.77, 0.91], "O147": [0.42, -1.37, 0.49], "Ge126": [0.04, -0.87, -1.38], "Ge131": [-0.99, 1.32, -1.17], "O146": [-2.55, 0.64, -0.69], "O188": [-0.35, 2.43, -0.02], "O156": [-1.47, -1.78, -1.56], "O145": [1.23, -1.47, -2.49], "O192": [-1.0, 2.12, -2.71], "O166": [-1.8, -1.87, 2.33], "O137": [-0.66, -3.86, 0.6], "O175": [2.41, -0.69, 2.88], "O150": [-3.7, -0.57, -2.97]}}, "other_routes_in_r²SCAN": ["Its top lies 0.09 eV over the given one's."], "in_a_second_code_eV": {"about": "r²SCAN single points on the same structures, over the start and uncorrected.", "VASP 6.6.1": {"top": 1.28, "end": -1.16}, "our DFT code": {"top": 1.32, "end": -1.1}}, "run_times": ["r²SCAN relaxation in our DFT code (193 atoms): 119 s on 16 vCPUs (AMD EPYC).", "r²SCAN single point with a search for lower states in our DFT code, 4 runs (193 atoms): 159 to 313 s each on 16 vCPUs (AMD EPYC, AMD EPYC 9755, Intel Xeon 6975P-C).", "searches for saddles and their ends with a learned potential, and not DFT (193 atoms): 6 s on one shared H100.", "r²SCAN single point in our DFT code, 4 runs (193 atoms): 53 to 76 s each on 16 vCPUs (AMD EPYC, Intel Xeon).", "r²SCAN relaxation of a reaction's end in our DFT code, 6 runs (193 atoms): 127 to 337 s each on 16 vCPUs (AMD EPYC, Intel Xeon).", "r²SCAN elastic band in our DFT code, 2 runs (193 atoms): 624 to 665 s each on 32 vCPUs (AMD EPYC).", "HSE06 relaxation in our DFT code (193 atoms): 317 s on 32 vCPUs (AMD EPYC).", "HSE06 single point with a search for lower states in our DFT code (193 atoms): 48 s on one H200.", "HSE06 relaxation of a reaction's end in our DFT code, 2 runs (193 atoms): 232 to 539 s each on 32 vCPUs (AMD EPYC, Intel Xeon).", "HSE06 elastic band in our DFT code (193 atoms): 3,098 s on 32 vCPUs (AMD EPYC).", "HSE06 single point with a search for lower states in our DFT code, 3 runs (193 atoms): 1,229 to 2,670 s each on 32 vCPUs (Intel Xeon).", "HISS single point with a search for lower states in our DFT code, 3 runs (193 atoms): 950 to 1,463 s each on 32 vCPUs (AMD EPYC, Intel Xeon).", "HISS single point with a search for lower states in our DFT code (193 atoms): 60 s on one H200.", "r²SCAN displacements of hydrogen in our DFT code, 3 runs (193 atoms): 237 to 492 s each on 16 vCPUs (AMD EPYC, Intel Xeon, Intel Xeon Platinum 8488C)."]}